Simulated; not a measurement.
{"formula": "PrFeGe3", "space_group": "I4mm", "property": "plasma frequency and Fermi velocity", "method": {"name": "r²SCAN", "program": "Our DFT code and BoltzTraP2 26.3.1", "known_error": "In our tests on 28 metals, its plasma frequencies missed the measured ones by 13% in the median and were mostly too high, most of all in the magnets Fe and FeSn, at 1.7 and 2.6 times the measured."}, "notes": ["BoltzTraP2 interpolated the bands from 180 irreducible k-points. The sums over the Fermi surface are at 300 K, without spin–orbit coupling. The plasma frequency is Drude's, unscreened. All electrons are taken to have one mean free path λ, which isn't calculated. Correlations that make electrons heavier are left out.", "These are the figures of the magnetic order that is given, and can change much with that order.", "The remaining notes are on the crystal's structure and ground state.", "Pr is calculated as trivalent, with its 4f electrons held in the core, so their moment and levels are left out. Its PAW file is pslibrary's, regenerated with an added f projector that was set by agreement with VASP.", "r²SCAN puts the magnetic metals Cr, Fe and Co too low in energy beside many of their compounds, so one that has been made can seem unstable, most of all where that element is among its competing phases.", "r²SCAN can give a metal moments that are too large, or that the real one lacks, and can choose the wrong order."], "caution": "The crystal's structure or ground state is in some doubt; see the notes after the results.", "structure": {"cell": {"a": 4.368, "c": 9.894}, "sites": [["Pr", "2a", 0, 0, 0], ["Fe", "2a", 0, 0, 0.3301], ["Ge", "2a", 0, 0, 0.5616], ["Ge", "4b", 0, 0.5, 0.2413]], "relaxed_in": "r²SCAN", "starting_structure": "a calculated one from the Materials Project"}, "values": {"plasma_frequency_eV": 3.19, "rms_fermi_velocity_1e5_m_per_s": 4.99, "resistivity_times_mean_free_path_1e-16_ohm_m2": 26.5, "lowest_plasma_frequency_eV": 3.17, "highest_plasma_frequency_eV": 3.22, "resistivity_times_mean_free_path_along_best_axis_1e-16_ohm_m2": 23.8, "resistivity_times_mean_free_path_along_worst_axis_1e-16_ohm_m2": 28.1, "spin_polarisation_of_current_percent": 55}, "ground_state": {"method": "r²SCAN", "program": "our DFT code", "energy_above_hull_meV_per_atom": 56, "magnetic_order_without_4f_moments": "ferromagnetic"}, "notes_on_the_results": {"notes": ["The plasma frequency is 3.17 eV in the ab plane and 3.22 along c, with a root mean square of 3.19.", "The resistivity times λ is 28.1 × 10⁻¹⁶ Ω m² in the ab plane and 23.8 along c, with a harmonic mean of 26.5.", "The mean plasma frequency is 2.81 eV for the majority spin and 1.51 eV for the minority spin, which add in squares. In these sums the two spins have 0.17 and 0.13 states per eV and atom, with root-mean-square velocities of 5.86 and 3.58 × 10⁵ m/s. With one relaxation time, the current's spin polarisation is 55%, in favour of the majority spin.", "The remaining notes are on the crystal's structure and ground state.", "Learned potentials relaxed some other structures of this formula and put them higher, and DFT didn't calculate them, so one may still be lower."]}, "run_times": {"this_property": ["Our DFT code, r²SCAN single point with band energies (5 atoms, 1,024 k-points, bands at 89 k-points, spin-polarised): 34 s on 4 vCPUs (AMD EPYC).", "Our DFT code, r²SCAN single point with band energies, 2 runs (5 atoms, 1,024 k-points, spin-polarised): 16 s (bands at 180 k-points) and 20 s (bands at 320 k-points) on 16 vCPUs (AMD EPYC).", "BoltzTraP2, band interpolation and Boltzmann transport, 2 runs (5 atoms, 8 bands): 9 s (180 irreducible k-points) and 10 s (89 irreducible k-points) on 4 vCPUs (AMD EPYC).", "Together these used 13 vCPU-minutes."]}}